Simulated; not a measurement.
{"formula": "SrWO4", "space_group": "I4_1/a", "property": "pair of antisites", "of": {"defect": "Sr and W on each other's sites", "ends_as": "another defect, in which an exchanged atom lies far from the site that it was given", "charge": 0}, "method": {"name": "r²SCAN supercell, relaxed in a fixed cell", "program": "dft", "known_error": "It wasn't checked against measurement; in seven tests a larger cell changed it by up to 0.34 eV, and may change it by more where the two atoms aren't neighbours or leave their sites."}, "notes": ["Two nearby atoms of unlike elements, from among Sr and W, were exchanged in a supercell of 60 atoms that repeats every 10.5 Å, and all atoms were relaxed in the fixed cell.", "Only the neutral defect was calculated, though in a crystal with a gap a charged one may cost less.", "The values leave out spin–orbit coupling.", "The remaining notes are on the crystal's structure and ground state.", "In a wide-gap oxide of Ti, V, Nb, Ta, Mo or W, the gap in r²SCAN is typically 0 to 15% below the measured edge of absorption, by our tests."], "caution": "Some of these results are doubtful; see the notes after them.", "structure": {"origin_choice": 2, "cell": {"a": 5.431, "c": 11.936}, "sites": [["Sr", "4a", 0, 0.25, 0.125], ["W", "4b", 0, 0.25, 0.625], ["O", "16f", 0.1411, 0.015, 0.7076]], "relaxed_in": "r²SCAN", "starting_structure": "a calculated one from the Materials Project"}, "values": {"energy_to_exchange_two_nearby_atoms_eV": 5.94}, "ground_state": {"method": "r²SCAN", "program": "dft", "energy_above_hull_meV_per_atom": 0, "magnetic_order": "none"}, "notes_on_the_results": {"notes": ["The cheapest pair is Sr–W (3.84 Å), whose exchange takes 5.94 eV.", "The exchanged W ends 1.2 Å from the site that it was given, so the energy is that of what the swap turns into, and not of a plain pair of antisites. The distances that shorten by 0.4 Å or more, to under 3.6 Å, are 3 O–W from 2.60 to 1.78 Å, 1 O–W from 3.07 to 1.80 Å, 1 O–W from 2.62 to 1.94 Å, 3 O–W from 3.07 to 1.98 Å, 3 Sr–W from 4.03 to 3.47 Å, 2 Sr–W from 4.03 to 3.58 Å and 17 more, which may include new bonds. Besides, 2 W and 6 O move by 0.7 to 1.2 Å.", "The crystal's gap in r²SCAN is 4.97 eV, and the swap leaves 6.0 electrons in it, about 0.5 eV above the valence band, and 6.0 empty states in it, about 4.0 eV above the valence band (from 3.8 to 4.3 eV in this cell), and 4.0 empty states in it, about 4.6 eV above the valence band. Further empty levels lie down to about 0.3 eV under the conduction band, and further filled levels lie up to about 0.3 eV above the valence band.", "A learned potential (PET-OMat) gave DFT its first guesses. It also pushed the atoms around this pair to look for other minima, and the lowest that it reached in that way led DFT to the form that counts. Also relaxed: Sr–W (4.03 Å) from a pushed guess, 0.49 eV higher; Sr–W (3.84 Å) from its first guess, 1.17 eV higher; Sr–W (4.03 Å) from its first guess, 1.90 eV higher."]}, "run_times": {"this_property": ["The learned potential PET-OMat, relaxations of a supercell with an antisite pair (60 atoms, 2 defect positions): 2.3 min on 16 vCPUs (AMD EPYC).", "r²SCAN relaxation in a fixed cell, 5 runs (60 atoms, 2×2×2 k-mesh): from 1.8 min (9 steps) to 3.0 min (13 steps) on 16 vCPUs (AMD EPYC), summing to 11 min.", "r²SCAN single point, 9 runs (60 atoms): from 37 s (3×3×3 k-mesh) to 92 s (2×2×2 k-mesh, spin-polarised) on 16 vCPUs, summing to 9.3 min.", "r²SCAN single point, 2 runs (12 atoms): 2 s (40 k-points) and 4 s (135 k-points) on 4 vCPUs (AMD EPYC).", "Together these used 6.1 vCPU-hours.", "Its runs, timed or not, include those on the perfect crystal."]}}